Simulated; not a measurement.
{"formula": "SrZrF6", "space_group": "Cmme", "property": "point defect", "of": {"defect": "interstitial F"}, "method": {"name": "HSE06 supercell at one k-point, with the atoms held where r²SCAN left them after a search in PBEsol, and corrected for its size", "program": "VASP 6.6.1, with our DFT code for the band gap and the permittivities, and pydefect 0.10.1 for the correction"}, "notes": ["Charges from +1 to −1 were calculated, in a supercell of 96 atoms whose images lie 10.7 Å apart. There, at one mean-value k-point, away from Γ, VASP relaxed nine defect structures with PBEsol, and then, with r²SCAN, the best at each charge that the defect held. A relaxation stops, often at its first step in the second functional, once it is predicted to gain under 4 meV more in the first or 8 meV in the second, and that gain is counted. One that runs out of steps may have up to 50 meV left. The size correction (after Kumagai and Oba) uses a static permittivity of 8.4 to 14.4 by axis.", "Each charge's spin was chosen at a k-point that splits degenerate levels, and in PBEsol unless another came close there, so a higher one may be the true one. Only its likeliest places were calculated, so a lower one may have been missed. Only the nearest neighbours are listed, so longer bonds may be left out.", "The remaining notes are on the crystal's structure and ground state.", "The gap of a halide in r²SCAN is typically 25 to 35% too narrow, by our tests."], "caution": "Some of these results are doubtful; see the notes after them.", "structure": {"cell": {"a": 7.55, "b": 10.946, "c": 5.332}, "sites": [["Sr", "4g", 0, 0.25, 0.4531], ["Zr", "4a", 0.25, 0, 0], ["F", "8m", 0, 0.0764, 0.1543], ["F", "16o", 0.1888, 0.1281, 0.7385]], "relaxed_in": "r²SCAN", "starting_structure": "a calculated one from the Materials Project"}, "values": {"host_band_gap_eV": 8.72, "stable_charges": [1, 0, -1], "transition_levels": [{"charges": "+1/0", "above_valence_band_eV": 0.32, "below_conduction_band_eV": 8.4}, {"charges": "0/-1", "above_valence_band_eV": 2.88, "below_conduction_band_eV": 5.84}]}, "ground_state": {"method": "r²SCAN", "program": "our DFT code", "energy_above_hull_meV_per_atom": 0, "magnetic_order": "none"}, "notes_on_the_results": {"notes": ["VASP then ran HSE06 on three of the defect's structures and on the perfect cell, with the atoms held. Those are the states that were stable in r²SCAN or might become so, and the hybrid hasn't tested any other charge. The valence-band top is the perfect cell's highest level, moved by r²SCAN's step from its k-point to the true top, and the gap of 8.7 eV is HSE06's by our DFT code.", "As the Fermi level rises through the gap, the defect's charge goes from +1 to 0, then −1. (+1/0) lies 0.32 eV above the valence-band top and 8.40 eV below the conduction-band bottom. (0/−1) lies 2.88 eV above the valence-band top and 5.84 eV below the conduction-band bottom.", "Counting from the valence-band top, the study from r²SCAN's energies, in the same gap, has (+1/0) at 0.88 eV; (0/−1) at 2.94 eV.", "At a charge of −1, it has 2 Sr at 2.33 to 2.47 Å and 6 F at 2.49 to 2.60 Å. At a charge of 0, with one unpaired electron and 76% of the atoms' spin on one F, it has 6 F at 2.14 to 2.55 Å and 1 Sr at 2.42 Å. At a charge of +1, it has 2 F at 1.73 to 1.93 Å, and one F atom has moved 1.0 Å away from it.", "At a charge of +1, HSE06 leaves a force of 1.1 eV/Å, net of any in the perfect cell, on an atom, so that state might gain up to some tenths of an eV by relaxing.", "In the study in r²SCAN, the last hole at a charge of +1 is bound hardly more deeply, if at all, than one that traps itself in the perfect crystal, which gains 1.87 eV with its self-interaction avoided. So it may belong or pass to the host, and that charge may not be stable. HSE06 often makes so wide a gap too narrow, by a few tenths of an eV or, in the widest, by over 2 eV, so levels may lie further from one edge or both than is given, and one just inside the true gap may be missed."], "on_the_method": {"known_error": "This sort of defect wasn't checked systematically, but donors' levels deeper than 0.1 eV were 0.3 eV from measured ones on average, and anion vacancies' 0.5 eV."}}, "run_times": {"this_property": ["Our DFT code, r²SCAN single point (16 atoms, 54 k-points): 13 s on 4 vCPUs (Intel Xeon).", "Our DFT code, HSE06 single point with band energies (16 atoms, 36 k-points, bands at 1 k-point): 53 s on 16 vCPUs (Intel Xeon).", "Our DFT code, r²SCAN single point with band energies (16 atoms, 90 k-points, bands at 4 k-points): 15 s on 4 vCPUs (Intel Xeon).", "Our DFT code, r²SCAN DFPT Γ-point phonons, permittivity and Born charges with their ground state (16 atoms, 54 k-points, further k-points of its own for the field's response): 24 s on 16 vCPUs (AMD EPYC).", "pydefect, finite-size charge corrections, 11 runs: 2 to 3 s each on 4 vCPUs, summing to 27 s.", "Its runs, timed or not, include those on the perfect crystal, and the semilocal search for the defect's structures."]}}